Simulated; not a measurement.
{"formula": "Sc2SiO4(CO3)", "space_group": "P-1", "property": "Seebeck coefficient against doping and temperature", "of": {"carriers": "holes"}, "method": {"name": "Boltzmann equation at a constant relaxation time, on HSE06's bands with spin–orbit coupling, as our own script fitted them to its levels and r²SCAN's", "program": "The DFT code and BoltzTraP2 26.3.1", "known_error": "In our only tests with gaps over 1 eV in r²SCAN, on three oxides and TiCoSb, whose gaps reach 2.2 eV, it fell short of all 14 measured coefficients, typically by a third."}, "notes": ["BoltzTraP2 interpolated the bands from 106 k-points that symmetry leaves distinct, and misses further points near the edges by about 3 meV.", "Each mass is that of one parabolic band with as many holes and the same conductivity or Seebeck coefficient.", "The values without an axis are for grains of all orientations side by side. In so low a symmetry the axes are the conductivity's principal ones, which are found anew at each doping and temperature.", "While one sign of carrier conducts, the coefficient depends on how the relaxation time changes with energy, and not on its length. The second set of values has scattering in proportion to the density of states, which in doped crystals missed measurements by more, nearly always falling short, and sometimes had the wrong sign.", "Doping only moves the Fermi level in the static crystal's bands, which is crude at 10²¹ per cm³. Phonon drag and polarons are left out, and whether the crystal can be so doped or so heated isn't calculated.", "The remaining notes are on the crystal's structure and ground state.", "The gap in r²SCAN is typically 20 to 30% too narrow, by our tests."], "caution": "Some of these results are doubtful; see the notes after them.", "structure": {"cell": {"a": 6.194, "b": 6.33, "c": 6.38, "alpha": 94.26, "beta": 94.84, "gamma": 116.1}, "sites": [["Sc", "2i", 0.25, 0.3091, 0.0831], ["Sc", "2i", 0.2506, 0.8229, 0.3289], ["Si", "2i", 0.2321, 0.751, 0.8388], ["C", "2i", 0.3012, 0.2645, 0.5798], ["O", "2i", 0.0406, 0.4599, 0.2325], ["O", "2i", 0.1461, 0.2491, 0.7033], ["O", "2i", 0.1722, 0.913, 0.019], ["O", "2i", 0.2314, 0.1663, 0.3838], ["O", "2i", 0.358, 0.9003, 0.652], ["O", "2i", 0.4042, 0.6497, 0.9541], ["O", "2i", 0.4726, 0.6296, 0.3529]], "relaxed_in": "r²SCAN", "starting_structure": "a guess, made by putting other elements into another crystal's structure, and relaxing or resizing it with learned potentials"}, "values": {"net_doping_per_cm3": [1e+18, 1e+19, 1e+20, 1e+21], "seebeck_coefficient_microvolt_per_K": {"300 K": [729, 531, 334, 147], "600 K": [781, 582, 384, 183], "900 K": [802, 604, 405, 204]}, "seebeck_coefficient_with_scattering_by_density_of_states_microvolt_per_K": {"300 K": [670, 472, 277, 110], "600 K": [758, 560, 362, 171], "900 K": [794, 596, 398, 201]}, "seebeck_coefficient_by_axis_microvolt_per_K": {"best conducting": {"300 K": [738, 540, 343, 154], "600 K": [786, 587, 388, 187], "900 K": [802, 604, 405, 202]}, "second": {"300 K": [715, 517, 320, 136], "600 K": [774, 576, 378, 179], "900 K": [805, 606, 408, 209]}, "third": {"300 K": [698, 500, 302, 111], "600 K": [755, 557, 358, 161], "900 K": [800, 602, 404, 209]}}, "conductivity_over_relaxation_time_1e18_per_ohm_m_s": {"300 K": [0.0048, 0.048, 0.48, 4.4], "600 K": [0.0036, 0.036, 0.36, 3.3], "900 K": [0.0028, 0.028, 0.28, 2.6]}, "conductivity_over_relaxation_time_by_axis_1e18_per_ohm_m_s": {"best conducting": {"300 K": [0.01, 0.1, 0.99, 9.5], "600 K": [0.0079, 0.079, 0.79, 7.4], "900 K": [0.0062, 0.062, 0.62, 5.7]}, "second": {"300 K": [0.0031, 0.031, 0.3, 2.6], "600 K": [0.0021, 0.021, 0.21, 1.9], "900 K": [0.0016, 0.016, 0.16, 1.5]}, "third": {"300 K": [0.0015, 0.015, 0.15, 1.1], "600 K": [0.00088, 0.0088, 0.086, 0.72], "900 K": [0.00064, 0.0064, 0.063, 0.56]}}, "fermi_level_below_the_valence_band_top_eV": {"300 K": [-0.16, -0.1, -0.04, 0.04], "600 K": [-0.37, -0.25, -0.13, 0.0], "900 K": [-0.6, -0.42, -0.24, -0.05]}, "conductivity_mass_in_electron_masses": {"300 K": [5.8, 5.8, 5.9, 6.4], "600 K": [7.8, 7.8, 7.8, 8.5], "900 K": [10, 10, 10, 11]}, "seebeck_mass_in_electron_masses": {"300 K": [6.2, 6.2, 6.2, 5.9], "600 K": [4.6, 4.6, 4.6, 4.2], "900 K": [3.6, 3.6, 3.6, 3.3]}, "highest_power_factor_over_relaxation_time_1e10_W_per_m_K2_s": {"300 K": 9.7, "600 K": 11, "900 K": 11}, "doping_at_that_power_factor_per_cm3": {"300 K": 8e+20, "600 K": 9e+20, "900 K": 1e+21}, "seebeck_coefficient_at_that_power_factor_microvolt_per_K": {"300 K": 168, "600 K": 194, "900 K": 204}, "gap_of_these_bands_eV": 5.82}, "ground_state": {"method": "r²SCAN", "program": "dft", "energy_above_hull_meV_per_atom": 4, "magnetic_order": "none"}, "notes_on_the_results": {"notes": ["The holes are so heavy that they may hop rather than move in bands, which the calculation assumes.", "The bands are r²SCAN's, corrected by a fit to HSE06's own levels at 44 k-points. Near the edges the fit misses a point that is left out of it by about 6 meV, on average.", "The bands have a gap of 5.82 eV, against a gap of 4.34 eV in r²SCAN with spin–orbit coupling.", "Within 0.3 eV of their top, the valence bands have maxima at the zone-boundary point k = (0, 0.5, −0.5) (one valley) and at a point near k = (−0.4, 0.33, 0.33) (2 valleys, 0.28 eV lower). Here k is in the reciprocal axes of the conventional cell. Valleys with a barrier of under 15 meV between them count as one.", "The highest power factor is sought among the dopings of 10¹⁷ to 10²¹ per cm³ that give the coefficient the carriers' own sign, and leave the Fermi level within 0.5 eV of the gap. At 900 K it is still rising at one of those limits."]}, "run_times": {"this_property": ["r²SCAN+SOC single point with band energies, 4 runs (22 atoms, 48 k-points): from 20 s (bands at 40 k-points) to 42 s (bands at 53 k-points) on 16 vCPUs, summing to 2.0 min.", "Gaussian-process model of a hybrid's correction to the bands, 3 runs: 2 s each on 4 vCPUs (AMD EPYC), summing to 6 s.", "HSE06+SOC single point with band energies, 3 runs (22 atoms, 3×3×3 k-mesh, light settings): from 77 s to 2.9 min (both of those: bands at 9 k-points) on 16 vCPUs, summing to 5.5 min.", "BoltzTraP2, band interpolation and Boltzmann transport (22 atoms, 18 bands, 106 irreducible k-points): 9 s on 4 vCPUs (AMD EPYC).", "BoltzTraP2, band interpolation and search for valleys (22 atoms, 18 bands, 106 irreducible k-points): 2 s on 4 vCPUs (AMD EPYC).", "Together these used 2.0 vCPU-hours."]}}